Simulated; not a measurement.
{"series": "decomposition of an adsorbed fragment, as the site changes (reaction: SnH₂* → SnH* + H*; crystal: Si₀.₅Ge₀.₅; face: (001)-2×1; cover of the other sites: none; strain: that of growth on Si)", "what_changes": "the site", "about": "These values are gathered from the members' own records, and the series may have further members that aren't given here. A pair of members is compared in the methods that have both. The methods disagree on it if two put it in opposite orders, each by more than any stated margin, and it's otherwise too close to tell if one is within that margin. Signs are counted likewise. A percentage is null where the mean size is within the margin. Agreement between methods doesn't show that they're right.", "quantities": [{"quantity": "the barrier from the lowest earlier minimum on the surface to the saddle, in eV", "methods_and_checks": ["Plane-wave PAW DFT on slabs in the DFT code, with no zero-point terms. A learned potential proposed the structures, r²SCAN+rVV10 converged them, and any other method is a single point on those. This sort of step missed our check against measurements. Against a barrier that we estimated from the measured lifetime of SiH₃ on Si(001) and an assumed prefactor, with zero-point terms added and the lowest of our mechanisms, r²SCAN+rVV10 was 0.34 eV too low (36% of its size). On the same structures the error was 0.34 eV (37%) in HSE06-D3(BJ), 0.53 eV (56%) in rev-vdW-DF2, 0.40 eV (43%) in RPBE. RPBE has no dispersion term, so can put a state that dispersion binds, as it does a large adsorbed molecule, far too high. The methods' agreement is therefore also counted without it."], "members": [{"member": "bridging neighbouring atoms of two dimers in one row (Si and Si)", "note": "Its own record lists a doubt.", "r²SCAN+rVV10": 0.55, "HSE06-D3(BJ)": 0.63, "rev-vdW-DF2": 0.51, "RPBE": 0.57}, {"member": "bridging the two atoms of one dimer (Si and Si)", "note": "Its own record lists a doubt. ", "r²SCAN+rVV10": 0.46, "HSE06-D3(BJ)": 0.54, "rev-vdW-DF2": 0.31, "RPBE": 0.4}], "agreement": {"margin": 0.03, "all methods but RPBE": {"on_each_member's_sign": {"agree": 2, "disagree": 0}, "on_each_pair's_order": {"agree": 1, "disagree": 0}}, "all methods": {"on_each_member's_sign": {"agree": 2, "disagree": 0}, "on_each_pair's_order": {"agree": 1, "disagree": 0}}, "HSE06-D3(BJ) against r²SCAN+rVV10": {"on_each_member's_sign": {"agree": 2, "disagree": 0}, "on_each_pair's_order": {"agree": 1, "disagree": 0}, "mean_difference": 0.08, "mean_absolute_difference_as_percent_of_the_mean_size": 15.8, "mean_absolute_difference_in_changes_between_members_as_percent_of_their_mean_size": 0.0}, "rev-vdW-DF2 against r²SCAN+rVV10": {"on_each_member's_sign": {"agree": 2, "disagree": 0}, "on_each_pair's_order": {"agree": 1, "disagree": 0}, "mean_difference": -0.095, "mean_absolute_difference_as_percent_of_the_mean_size": 18.8, "mean_absolute_difference_in_changes_between_members_as_percent_of_their_mean_size": 122.2}, "RPBE against r²SCAN+rVV10": {"on_each_member's_sign": {"agree": 2, "disagree": 0}, "on_each_pair's_order": {"agree": 1, "disagree": 0}, "mean_difference": -0.02, "mean_absolute_difference_as_percent_of_the_mean_size": 7.9, "mean_absolute_difference_in_changes_between_members_as_percent_of_their_mean_size": 88.9}}}, {"quantity": "the largest rise on the whole way from the reactants to the products, any desorption included, in eV", "methods_and_checks": ["Plane-wave PAW DFT on slabs in the DFT code, with no zero-point terms. A learned potential proposed the structures, r²SCAN+rVV10 converged them, and any other method is a single point on those. This sort of step missed our check against measurements. Against a barrier that we estimated from the measured lifetime of SiH₃ on Si(001) and an assumed prefactor, with zero-point terms added and the lowest of our mechanisms, r²SCAN+rVV10 was 0.34 eV too low (36% of its size). On the same structures the error was 0.34 eV (37%) in HSE06-D3(BJ), 0.53 eV (56%) in rev-vdW-DF2, 0.40 eV (43%) in RPBE. RPBE has no dispersion term, so can put a state that dispersion binds, as it does a large adsorbed molecule, far too high. The methods' agreement is therefore also counted without it."], "members": [{"member": "bridging neighbouring atoms of two dimers in one row (Si and Si)", "note": "Its own record lists a doubt.", "r²SCAN+rVV10": 0.55, "HSE06-D3(BJ)": 0.63, "rev-vdW-DF2": 0.51, "RPBE": 0.57}, {"member": "bridging the two atoms of one dimer (Si and Si)", "note": "Its own record lists a doubt. ", "r²SCAN+rVV10": 0.46, "HSE06-D3(BJ)": 0.54, "rev-vdW-DF2": 0.31, "RPBE": 0.4}], "agreement": {"margin": 0.03, "all methods but RPBE": {"on_each_member's_sign": {"agree": 2, "disagree": 0}, "on_each_pair's_order": {"agree": 1, "disagree": 0}}, "all methods": {"on_each_member's_sign": {"agree": 2, "disagree": 0}, "on_each_pair's_order": {"agree": 1, "disagree": 0}}, "HSE06-D3(BJ) against r²SCAN+rVV10": {"on_each_member's_sign": {"agree": 2, "disagree": 0}, "on_each_pair's_order": {"agree": 1, "disagree": 0}, "mean_difference": 0.08, "mean_absolute_difference_as_percent_of_the_mean_size": 15.8, "mean_absolute_difference_in_changes_between_members_as_percent_of_their_mean_size": 0.0}, "rev-vdW-DF2 against r²SCAN+rVV10": {"on_each_member's_sign": {"agree": 2, "disagree": 0}, "on_each_pair's_order": {"agree": 1, "disagree": 0}, "mean_difference": -0.095, "mean_absolute_difference_as_percent_of_the_mean_size": 18.8, "mean_absolute_difference_in_changes_between_members_as_percent_of_their_mean_size": 122.2}, "RPBE against r²SCAN+rVV10": {"on_each_member's_sign": {"agree": 2, "disagree": 0}, "on_each_pair's_order": {"agree": 1, "disagree": 0}, "mean_difference": -0.02, "mean_absolute_difference_as_percent_of_the_mean_size": 7.9, "mean_absolute_difference_in_changes_between_members_as_percent_of_their_mean_size": 88.9}}}, {"quantity": "the reaction energy, in eV", "methods_and_checks": ["Plane-wave PAW DFT on slabs in the DFT code, with no zero-point terms. A learned potential proposed the structures, r²SCAN+rVV10 converged them, and any other method is a single point on those. This sort of step missed our check against measurements. Against a barrier that we estimated from the measured lifetime of SiH₃ on Si(001) and an assumed prefactor, with zero-point terms added and the lowest of our mechanisms, r²SCAN+rVV10 was 0.34 eV too low (36% of its size). On the same structures the error was 0.34 eV (37%) in HSE06-D3(BJ), 0.53 eV (56%) in rev-vdW-DF2, 0.40 eV (43%) in RPBE. RPBE has no dispersion term, so can put a state that dispersion binds, as it does a large adsorbed molecule, far too high. The methods' agreement is therefore also counted without it."], "members": [{"member": "bridging neighbouring atoms of two dimers in one row (Si and Si)", "note": "Its own record lists a doubt.", "r²SCAN+rVV10": -0.59, "HSE06-D3(BJ)": -0.51, "rev-vdW-DF2": -0.51, "RPBE": -0.37}, {"member": "bridging the two atoms of one dimer (Si and Si)", "note": "Its own record lists a doubt.", "r²SCAN+rVV10": -0.72, "HSE06-D3(BJ)": -0.59, "rev-vdW-DF2": -0.73, "RPBE": -0.67}], "agreement": {"margin": 0.03, "all methods but RPBE": {"on_each_member's_sign": {"agree": 2, "disagree": 0}, "on_each_pair's_order": {"agree": 1, "disagree": 0}}, "all methods": {"on_each_member's_sign": {"agree": 2, "disagree": 0}, "on_each_pair's_order": {"agree": 1, "disagree": 0}}, "HSE06-D3(BJ) against r²SCAN+rVV10": {"on_each_member's_sign": {"agree": 2, "disagree": 0}, "on_each_pair's_order": {"agree": 1, "disagree": 0}, "mean_difference": 0.105, "mean_absolute_difference_as_percent_of_the_mean_size": 16.0, "mean_absolute_difference_in_changes_between_members_as_percent_of_their_mean_size": 38.5}, "rev-vdW-DF2 against r²SCAN+rVV10": {"on_each_member's_sign": {"agree": 2, "disagree": 0}, "on_each_pair's_order": {"agree": 1, "disagree": 0}, "mean_difference": 0.035, "mean_absolute_difference_as_percent_of_the_mean_size": 6.9, "mean_absolute_difference_in_changes_between_members_as_percent_of_their_mean_size": 69.2}, "RPBE against r²SCAN+rVV10": {"on_each_member's_sign": {"agree": 2, "disagree": 0}, "on_each_pair's_order": {"agree": 1, "disagree": 0}, "mean_difference": 0.135, "mean_absolute_difference_as_percent_of_the_mean_size": 20.6, "mean_absolute_difference_in_changes_between_members_as_percent_of_their_mean_size": 130.8}}}]}